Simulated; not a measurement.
{"material": "amorphous Ti₀.₉Zr₀.₁O₁.₇₁N₀.₁₉ on SiGe", "family": "amorphous insulators on silicon, germanium and other cubic channels", "design": {"channel": "SiGe", "host": "Ti", "guest": "Zr", "share": 0.1, "nitrogen": 0.1}, "what": "one periodic stack of amorphous Ti₀.₉Zr₀.₁O₁.₇₁N₀.₁₉ and SiGe(001), with two interfaces", "formula": "Ti38Zr4Ge44N10O85Si44", "method": "A stack is periodic, with two abrupt interfaces on SiGe(001), and has no native oxide, interlayer, hydrogen or fixed charge. The insulator has just enough extra anions to take the electrons of the faces' cut bonds. The channel is an unstrained, ordered cell of eight atoms, and not a random alloy. The insulator was melted and quenched between the faces by the learned potential PET-MAD, with every mass set to 25 u, under restraints that keep the channel whole, its back bonds free of anions, the anions apart and the film unpolarised. Then r²SCAN relaxed it for up to about eight steps at one k-point, with the channel's inner planes held, and lined up the two sides by the potentials at their atoms. The insulator's edges are medians over 6 cells of the glass alone, which PET-MAD quenched and r²SCAN relaxed. They are from PBE0 with 1/ε∞ of exact exchange, in one snapshot of PET-MAD's zero-point and 300 K vibrations. The channel's edges are HSE06's at r²SCAN's lattice, with the valence edge raised as spin–orbit coupling raises r²SCAN's. The code is our DFT code, but for the channel's lattice and spin–orbit shift and the glass's ε∞, which are VASP's.", "check_against_measurements": {"summary": "This method failed its check, against internal photoemission from one group on 12 channels and photoemission from seven groups on silicon. Between channels, a change in the insulator's conduction edge over the channel's valence edge was 0.68 eV off (root mean square), where 0.5 was allowed and predicting no change gives 0.70. A change of insulator was 0.69 eV off for electrons, against 0.64, and 0.87 for holes, against 0.92. Without silica, both were about twice as far off as predicting no change. Against internal photoemission, the conduction edges of insulators other than silica lay 0.5 eV too low on silicon, on average, and 0.5 eV too high on germanium. Barriers for holes were 0.7 eV too high on average, and Al₂O₃'s and HfO₂'s on silicon 0.9 to 2.3 eV too high. Nine of the alloy channels weren't compared, SiGe among them. The channel's gap, which the barrier for electrons subtracts, is unchecked, as are the density, the permittivity and the bonds.", "properties": {}}, "caveats": ["The potential feels no long-range field, and it sets where the ions near the interface end up, and so the interface's dipole. Melting eight pairs again in r²SCAN moved their mean barriers by up to 0.7 eV, and the standard errors leave that out.", "A stack has a gap if r²SCAN gives it over 0.3 eV at its one k-point. The others are averaged in, and the mean is unsound if they are the majority.", "By our own rule, a cell is partly crystallised if its cations' strongest Bragg peak is over half a perfect crystal's. Glassy ones have 0.15 to 0.4 of it, and some lie between.", "The hybrid's gaps of these glasses can miss those of real films by about 2 eV either way. Silica's is 9.9 eV against a measured 8.9 (Afanas'ev and Stesmans, 2000)."], "this_stack": {"electron_barrier_ev": 0.779, "hole_barrier_ev": 2.422, "r2scan_gap_at_one_k_point_ev": 1.102}, "mean_of_all_stacks": {"electron_barrier_ev": 0.428, "hole_barrier_ev": 2.77, "percent_with_a_gap": 80.0}, "partly_crystallised": false, "strongest_bragg_peak_of_the_cations": 0.291, "mean_atom_of_the_channel_faces": {"bonds_to_insulator_anions": 2.0, "bonds_to_insulator_cations": 0.062, "bonds_along_the_face": 0.0, "share_with_under_four_bonds": 0.0}, "largest_force_left_ev_angstrom": 0.089, "quench_ps": 13.8, "structure_from_learned_potential": {"lattice_angstrom": [[11.106, 0.0, 0.0], [0.0, 11.106, 0.0], [0.0, 0.0, 30.885]], "sites_fractional": [["Si", 0.9879, 0.9544, 0.451], ["Ge", 0.2655, 0.2652, 0.4428], ["Si", 0.969, 0.4836, 0.4522], ["Ge", 0.2728, 0.7677, 0.4504], ["Si", 0.4744, 0.977, 0.4518], ["Ge", 0.7635, 0.2661, 0.4581], ["Si", 0.478, 0.4621, 0.4481], ["Ge", 0.7643, 0.7646, 0.4495], ["Si", 0.1127, 0.3806, 0.4065], ["Ge", 0.3807, 0.117, 0.4023], ["Si", 0.1197, 0.8597, 0.4026], ["Ge", 0.386, 0.6209, 0.4063], ["Si", 0.6208, 0.3624, 0.4054], ["Ge", 0.8849, 0.1181, 0.4124], ["Si", 0.6123, 0.8708, 0.4067], ["Ge", 0.8735, 0.6198, 0.4043], ["Si", 0.0005, 0.2465, 0.3622], ["Ge", 0.2424, 0.9965, 0.3598], ["Si", 0.9983, 0.7408, 0.3585], ["Ge", 0.2438, 0.5035, 0.3616], ["Si", 0.5028, 0.2436, 0.3588], ["Ge", 0.7446, 0.0027, 0.3638], ["Si", 0.5032, 0.746, 0.3595], ["Ge", 0.7411, 0.4964, 0.3607], ["Si", 0.1223, 0.125, 0.3146], ["Ge", 0.3778, 0.375, 0.3146], ["Si", 0.1223, 0.625, 0.3146], ["Ge", 0.3778, 0.875, 0.3146], ["Si", 0.6223, 0.125, 0.3146], ["Ge", 0.8778, 0.375, 0.3146], ["Si", 0.6223, 0.625, 0.3146], ["Ge", 0.8778, 0.875, 0.3146], ["Si", 0.0027, 0.0, 0.2697], ["Ge", 0.2472, 0.25, 0.2697], ["Si", 0.0027, 0.5, 0.2697], ["Ge", 0.2472, 0.75, 0.2697], ["Si", 0.5027, 0.0, 0.2697], ["Ge", 0.7472, 0.25, 0.2697], ["Si", 0.5027, 0.5, 0.2697], ["Ge", 0.7472, 0.75, 0.2697], ["Si", 0.1223, 0.375, 0.2247], ["Ge", 0.3778, 0.125, 0.2247], ["Si", 0.1223, 0.875, 0.2247], ["Ge", 0.3778, 0.625, 0.2247], ["Si", 0.6223, 0.375, 0.2247], ["Ge", 0.8778, 0.125, 0.2247], ["Si", 0.6223, 0.875, 0.2247], ["Ge", 0.8778, 0.625, 0.2247], ["Si", 0.0027, 0.25, 0.1798], ["Ge", 0.2472, 0.0, 0.1798], ["Si", 0.0027, 0.75, 0.1798], ["Ge", 0.2472, 0.5, 0.1798], ["Si", 0.5027, 0.25, 0.1798], ["Ge", 0.7472, 0.0, 0.1798], ["Si", 0.5027, 0.75, 0.1798], ["Ge", 0.7472, 0.5, 0.1798], ["Si", 0.1223, 0.125, 0.1348], ["Ge", 0.3778, 0.375, 0.1348], ["Si", 0.1223, 0.625, 0.1348], ["Ge", 0.3778, 0.875, 0.1348], ["Si", 0.6223, 0.125, 0.1348], ["Ge", 0.8778, 0.375, 0.1348], ["Si", 0.6223, 0.625, 0.1348], ["Ge", 0.8778, 0.875, 0.1348], ["Si", 0.9986, 0.0046, 0.0877], ["Ge", 0.2486, 0.2496, 0.0916], ["Si", 0.9991, 0.504, 0.0888], ["Ge", 0.2404, 0.7553, 0.0877], ["Si", 0.5008, 0.0053, 0.089], ["Ge", 0.7457, 0.2512, 0.0861], ["Si", 0.5017, 0.5027, 0.0907], ["Ge", 0.7457, 0.7514, 0.0906], ["Si", 0.1193, 0.3701, 0.0483], ["Ge", 0.3857, 0.1407, 0.0444], ["Si", 0.1143, 0.8808, 0.0401], ["Ge", 0.3802, 0.6316, 0.0473], ["Si", 0.6142, 0.381, 0.0428], ["Ge", 0.8834, 0.1348, 0.0389], ["Si", 0.6187, 0.8751, 0.0462], ["Ge", 0.8764, 0.6343, 0.0435], ["Si", 0.0339, 0.2435, 0.9948], ["Ge", 0.2351, 0.0348, 0.0031], ["Si", 0.9639, 0.7808, 0.9952], ["Ge", 0.2585, 0.4885, 0.0081], ["Si", 0.4714, 0.292, 0.9951], ["Ge", 0.7557, 0.9854, 0.9997], ["Si", 0.5135, 0.7394, 0.0012], ["Ge", 0.722, 0.5293, 0.0006], ["O", 0.8933, 0.8011, 0.796], ["Ti", 0.364, 0.5827, 0.8616], ["N", 0.2761, 0.4536, 0.886], ["O", 0.2333, 0.9623, 0.5608], ["O", 0.4055, 0.1641, 0.8038], ["O", 0.1768, 0.4208, 0.535], ["Ti", 0.8699, 0.1779, 0.6503], ["Ti", 0.9849, 0.7214, 0.7027], ["O", 0.4421, 0.9493, 0.696], ["O", 0.449, 0.8086, 0.9622], ["O", 0.7744, 0.0533, 0.6768], ["O", 0.2113, 0.1789, 0.4866], ["O", 0.9818, 0.0528, 0.6358], ["O", 0.551, 0.5116, 0.4893], ["Ti", 0.7097, 0.5926, 0.7222], ["O", 0.1825, 0.5633, 0.966], ["Ti", 0.6187, 0.6054, 0.5302], ["O", 0.3191, 0.015, 0.9522], ["O", 0.757, 0.279, 0.9639], ["O", 0.5123, 0.3277, 0.8558], ["O", 0.3656, 0.8339, 0.7919], ["Ti", 0.5085, 0.8021, 0.8145], ["Ti", 0.236, 0.0267, 0.506], ["O", 0.9816, 0.336, 0.9594], ["N", 0.136, 0.1443, 0.9746], ["O", 0.3443, 0.7279, 0.7149], ["O", 0.305, 0.7078, 0.8929], ["O", 0.5947, 0.0961, 0.8753], ["O", 0.6412, 0.9058, 0.8257], ["O", 0.0566, 0.5278, 0.5885], ["O", 0.4887, 0.6934, 0.5485], ["O", 0.9846, 0.7172, 0.9476], ["O", 0.2391, 0.9698, 0.8783], ["N", 0.5208, 0.2578, 0.945], ["Ti", 0.2571, 0.21, 0.7841], ["O", 0.5823, 0.772, 0.7596], ["Ti", 0.1367, 0.4604, 0.853], ["O", 0.6654, 0.1902, 0.7846], ["O", 0.7423, 0.547, 0.7789], ["O", 0.9974, 0.3766, 0.875], ["Ti", 0.3988, 0.525, 0.6872], ["O", 0.0217, 0.5664, 0.491], ["Ti", 0.2892, 0.1107, 0.5952], ["O", 0.8603, 0.8754, 0.9769], ["Zr", 0.9338, 0.2151, 0.8447], ["O", 0.2424, 0.6928, 0.5009], ["O", 0.2701, 0.564, 0.6502], ["O", 0.1363, 0.8396, 0.8061], ["Ti", 0.1342, 0.6251, 0.6306], ["O", 0.6303, 0.8606, 0.6704], ["O", 0.0819, 0.7832, 0.65], ["O", 0.2102, 0.6897, 0.5791], ["O", 0.8055, 0.9348, 0.8747], ["N", 0.8005, 0.2325, 0.8871], ["Ti", 0.7757, 0.8937, 0.703], ["O", 0.2513, 0.5749, 0.8151], ["O", 0.1967, 0.9372, 0.716], ["Ti", 0.5513, 0.1904, 0.8271], ["Ti", 0.3412, 0.8658, 0.9205], ["Ti", 0.0754, 0.9479, 0.6641], ["O", 0.0049, 0.5755, 0.6695], ["O", 0.8562, 0.6738, 0.864], ["Ti", 0.7262, 0.1576, 0.7287], ["O", 0.4925, 0.5163, 0.9065], ["O", 0.6093, 0.6393, 0.9834], ["Ti", 0.5255, 0.9634, 0.6351], ["Ti", 0.3235, 0.0587, 0.6901], ["O", 0.0529, 0.4232, 0.7315], ["Ti", 0.8528, 0.3651, 0.9213], ["Ti", 0.0633, 0.3506, 0.5825], ["Zr", 0.561, 0.1346, 0.543], ["O", 0.1626, 0.0923, 0.8018], ["O", 0.4221, 0.8675, 0.6083], ["Ti", 0.8126, 0.9327, 0.8093], ["O", 0.3029, 0.2253, 0.8971], ["Ti", 0.5049, 0.7721, 0.7089], ["O", 0.2814, 0.1807, 0.7264], ["Ti", 0.8478, 0.4829, 0.8164], ["Ti", 0.2348, 0.8079, 0.7515], ["Ti", 0.6337, 0.9289, 0.8881], ["Zr", 0.6511, 0.5933, 0.8942], ["Ti", 0.107, 0.9773, 0.8423], ["O", 0.5618, 0.0493, 0.4843], ["N", 0.1088, 0.6827, 0.7448], ["O", 0.4777, 0.8738, 0.8782], ["O", 0.8764, 0.8715, 0.4672], ["Zr", 0.3408, 0.7925, 0.555], ["N", 0.4269, 0.1267, 0.6375], ["O", 0.1817, 0.2284, 0.5894], ["O", 0.709, 0.2418, 0.5137], ["N", 0.3522, 0.9035, 0.479], ["O", 0.7547, 0.4648, 0.8671], ["O", 0.36, 0.385, 0.9807], ["Ti", 0.1649, 0.5161, 0.7615], ["O", 0.0649, 0.1161, 0.8813], ["O", 0.6048, 0.2088, 0.697], ["O", 0.7484, 0.9821, 0.7528], ["O", 0.7912, 0.4746, 0.695], ["O", 0.5603, 0.2886, 0.5785], ["O", 0.9536, 0.8995, 0.7029], ["O", 0.715, 0.7054, 0.4996], ["O", 0.6818, 0.0229, 0.9489], ["O", 0.084, 0.976, 0.4899], ["O", 0.0157, 0.8453, 0.8718], ["O", 0.3817, 0.1164, 0.5427], ["Ti", 0.7477, 0.3371, 0.5678], ["O", 0.0868, 0.6205, 0.8749], ["O", 0.6121, 0.0219, 0.5887], ["Ti", 0.5503, 0.2639, 0.641], ["O", 0.6907, 0.771, 0.9114], ["Ti", 0.42, 0.3512, 0.9043], ["O", 0.2163, 0.031, 0.6441], ["N", 0.7466, 0.2605, 0.6217], ["O", 0.0071, 0.5498, 0.8067], ["O", 0.1997, 0.819, 0.949], ["O", 0.3055, 0.4807, 0.7337], ["O", 0.5249, 0.6524, 0.8417], ["Ti", 0.8704, 0.7922, 0.9007], ["Ti", 0.9438, 0.4137, 0.6897], ["Ti", 0.6721, 0.1845, 0.9276], ["O", 0.9224, 0.3194, 0.5588], ["O", 0.8615, 0.2467, 0.707], ["O", 0.9944, 0.3234, 0.6415], ["O", 0.1775, 0.3546, 0.8037], ["O", 0.8766, 0.3328, 0.7994], ["O", 0.7645, 0.51, 0.945], ["N", 0.5481, 0.6111, 0.6953], ["N", 0.8141, 0.722, 0.7093], ["Ti", 0.2063, 0.1136, 0.9149], ["O", 0.8677, 0.3883, 0.4685], ["O", 0.9305, 0.0461, 0.8146], ["Ti", 0.1391, 0.5706, 0.5335], ["Ti", 0.1525, 0.6758, 0.9265], ["Ti", 0.0232, 0.7203, 0.824], ["O", 0.3752, 0.3688, 0.4645], ["O", 0.7053, 0.4968, 0.5635], ["O", 0.4641, 0.3905, 0.66]]}, "structure_after_r2scan": {"lattice_angstrom": [[11.106, 0.0, 0.0], [0.0, 11.106, 0.0], [0.0, 0.0, 30.885]], "sites_fractional": [["Si", 0.9893, 0.9576, 0.4497], ["Ge", 0.2669, 0.2687, 0.4436], ["Si", 0.9724, 0.4863, 0.4515], ["Ge", 0.2742, 0.7713, 0.4496], ["Si", 0.4771, 0.9783, 0.4513], ["Ge", 0.7674, 0.2711, 0.4566], ["Si", 0.4801, 0.4656, 0.4472], ["Ge", 0.7664, 0.7691, 0.4487], ["Si", 0.1151, 0.3807, 0.4066], ["Ge", 0.3814, 0.1206, 0.4031], ["Si", 0.1205, 0.8611, 0.4023], ["Ge", 0.3869, 0.6247, 0.4061], ["Si", 0.6223, 0.3643, 0.4051], ["Ge", 0.8858, 0.1218, 0.4125], ["Si", 0.6136, 0.8712, 0.4063], ["Ge", 0.8751, 0.6235, 0.4043], ["Si", 0.0015, 0.2482, 0.3617], ["Ge", 0.2442, 0.9976, 0.3598], ["Si", 0.9995, 0.7424, 0.3579], ["Ge", 0.2453, 0.5042, 0.3614], ["Si", 0.5038, 0.2451, 0.3585], ["Ge", 0.7463, 0.0036, 0.3635], ["Si", 0.5044, 0.7472, 0.3589], ["Ge", 0.7432, 0.4977, 0.3603], ["Si", 0.1223, 0.125, 0.3146], ["Ge", 0.3778, 0.375, 0.3146], ["Si", 0.1223, 0.625, 0.3146], ["Ge", 0.3778, 0.875, 0.3146], ["Si", 0.6223, 0.125, 0.3146], ["Ge", 0.8778, 0.375, 0.3146], ["Si", 0.6223, 0.625, 0.3146], ["Ge", 0.8778, 0.875, 0.3146], ["Si", 0.0027, 0.0, 0.2697], ["Ge", 0.2472, 0.25, 0.2697], ["Si", 0.0027, 0.5, 0.2697], ["Ge", 0.2472, 0.75, 0.2697], ["Si", 0.5027, 0.0, 0.2697], ["Ge", 0.7472, 0.25, 0.2697], ["Si", 0.5027, 0.5, 0.2697], ["Ge", 0.7472, 0.75, 0.2697], ["Si", 0.1223, 0.375, 0.2247], ["Ge", 0.3778, 0.125, 0.2247], ["Si", 0.1223, 0.875, 0.2247], ["Ge", 0.3778, 0.625, 0.2247], ["Si", 0.6223, 0.375, 0.2247], ["Ge", 0.8778, 0.125, 0.2247], ["Si", 0.6223, 0.875, 0.2247], ["Ge", 0.8778, 0.625, 0.2247], ["Si", 0.0027, 0.25, 0.1798], ["Ge", 0.2472, 0.0, 0.1798], ["Si", 0.0027, 0.75, 0.1798], ["Ge", 0.2472, 0.5, 0.1798], ["Si", 0.5027, 0.25, 0.1798], ["Ge", 0.7472, 0.0, 0.1798], ["Si", 0.5027, 0.75, 0.1798], ["Ge", 0.7472, 0.5, 0.1798], ["Si", 0.1223, 0.125, 0.1348], ["Ge", 0.3778, 0.375, 0.1348], ["Si", 0.1223, 0.625, 0.1348], ["Ge", 0.3778, 0.875, 0.1348], ["Si", 0.6223, 0.125, 0.1348], ["Ge", 0.8778, 0.375, 0.1348], ["Si", 0.6223, 0.625, 0.1348], ["Ge", 0.8778, 0.875, 0.1348], ["Si", 0.999, 0.004, 0.0877], ["Ge", 0.2502, 0.2483, 0.0916], ["Si", 0.0006, 0.5023, 0.0892], ["Ge", 0.2415, 0.7542, 0.0883], ["Si", 0.5019, 0.0046, 0.0893], ["Ge", 0.7467, 0.2509, 0.0865], ["Si", 0.502, 0.5029, 0.0908], ["Ge", 0.7479, 0.7498, 0.0906], ["Si", 0.1216, 0.3695, 0.0482], ["Ge", 0.3875, 0.1388, 0.0438], ["Si", 0.1167, 0.8795, 0.0403], ["Ge", 0.3815, 0.6324, 0.0467], ["Si", 0.6159, 0.3807, 0.0429], ["Ge", 0.8841, 0.1353, 0.0382], ["Si", 0.6209, 0.8746, 0.0465], ["Ge", 0.8791, 0.6312, 0.0429], ["Si", 0.0368, 0.2431, 0.9949], ["Ge", 0.2351, 0.0335, 0.0035], ["Si", 0.9677, 0.7793, 0.9962], ["Ge", 0.2626, 0.4859, 0.0086], ["Si", 0.4744, 0.2911, 0.9953], ["Ge", 0.7591, 0.9828, 0.0005], ["Si", 0.5178, 0.7396, 0.0015], ["Ge", 0.7232, 0.5289, 0.0008], ["O", 0.8957, 0.8013, 0.7972], ["Ti", 0.3713, 0.5851, 0.8612], ["N", 0.2832, 0.4541, 0.8847], ["O", 0.2371, 0.9651, 0.5596], ["O", 0.4118, 0.1626, 0.8047], ["O", 0.1811, 0.4214, 0.5337], ["Ti", 0.8786, 0.1815, 0.6506], ["Ti", 0.994, 0.7232, 0.7016], ["O", 0.4511, 0.9541, 0.6954], ["O", 0.4549, 0.809, 0.9621], ["O", 0.7836, 0.0558, 0.6764], ["O", 0.2139, 0.1862, 0.4886], ["O", 0.9957, 0.0598, 0.6381], ["O", 0.5547, 0.5141, 0.4885], ["Ti", 0.7194, 0.5943, 0.7214], ["O", 0.1873, 0.5593, 0.966], ["Ti", 0.6229, 0.608, 0.5293], ["O", 0.3221, 0.0144, 0.9531], ["O", 0.7621, 0.2814, 0.9642], ["O", 0.5182, 0.3274, 0.8558], ["O", 0.3692, 0.8375, 0.7925], ["Ti", 0.513, 0.8055, 0.8145], ["Ti", 0.2384, 0.0315, 0.505], ["O", 0.9868, 0.3346, 0.9585], ["N", 0.1367, 0.1419, 0.9744], ["O", 0.3522, 0.7351, 0.7141], ["O", 0.3106, 0.708, 0.8933], ["O", 0.6001, 0.0971, 0.8762], ["O", 0.6454, 0.9102, 0.8258], ["O", 0.065, 0.5288, 0.5877], ["O", 0.4937, 0.6977, 0.5473], ["O", 0.9919, 0.7169, 0.9487], ["O", 0.2436, 0.9695, 0.8789], ["N", 0.526, 0.2581, 0.9453], ["Ti", 0.2643, 0.2103, 0.7839], ["O", 0.5892, 0.7759, 0.7602], ["Ti", 0.1434, 0.4609, 0.8524], ["O", 0.672, 0.1879, 0.7849], ["O", 0.7515, 0.5499, 0.778], ["O", 0.0026, 0.3779, 0.8736], ["Ti", 0.409, 0.5264, 0.6865], ["O", 0.0259, 0.5677, 0.4908], ["Ti", 0.2979, 0.1118, 0.5943], ["O", 0.8647, 0.8741, 0.977], ["Zr", 0.9391, 0.2167, 0.8447], ["O", 0.2464, 0.6958, 0.5003], ["O", 0.2785, 0.5657, 0.65], ["O", 0.1377, 0.8378, 0.8066], ["Ti", 0.1441, 0.6285, 0.6297], ["O", 0.6375, 0.8622, 0.67], ["O", 0.0931, 0.7858, 0.6494], ["O", 0.2187, 0.6912, 0.5783], ["O", 0.8097, 0.9374, 0.8747], ["N", 0.8037, 0.2357, 0.8868], ["Ti", 0.784, 0.8959, 0.7021], ["O", 0.2584, 0.5762, 0.8148], ["O", 0.2026, 0.9414, 0.7163], ["Ti", 0.5574, 0.1898, 0.8276], ["Ti", 0.346, 0.8667, 0.9207], ["Ti", 0.0879, 0.9503, 0.6651], ["O", 0.0128, 0.5784, 0.6677], ["O", 0.8653, 0.6782, 0.8666], ["Ti", 0.7345, 0.1584, 0.7288], ["O", 0.4987, 0.5172, 0.9057], ["O", 0.612, 0.639, 0.983], ["Ti", 0.5343, 0.9655, 0.6342], ["Ti", 0.3366, 0.0661, 0.6887], ["O", 0.064, 0.4261, 0.7306], ["Ti", 0.8567, 0.366, 0.9222], ["Ti", 0.0709, 0.3525, 0.5813], ["Zr", 0.5697, 0.1326, 0.5417], ["O", 0.171, 0.0908, 0.801], ["O", 0.4291, 0.8752, 0.6061], ["Ti", 0.8168, 0.9347, 0.8096], ["O", 0.3086, 0.2255, 0.8981], ["Ti", 0.512, 0.7763, 0.7095], ["O", 0.2919, 0.1849, 0.7263], ["Ti", 0.8552, 0.4826, 0.8157], ["Ti", 0.2404, 0.8109, 0.7513], ["Ti", 0.6383, 0.9303, 0.8882], ["Zr", 0.6579, 0.5956, 0.8944], ["Ti", 0.1135, 0.9784, 0.8421], ["O", 0.5693, 0.044, 0.4841], ["N", 0.1205, 0.6824, 0.742], ["O", 0.4814, 0.8762, 0.8782], ["O", 0.8764, 0.8776, 0.4666], ["Zr", 0.3458, 0.797, 0.5529], ["N", 0.4364, 0.1311, 0.6366], ["O", 0.1899, 0.2289, 0.5889], ["O", 0.7151, 0.2431, 0.5122], ["N", 0.3549, 0.9062, 0.4784], ["O", 0.7599, 0.4702, 0.8659], ["O", 0.3639, 0.3834, 0.9805], ["Ti", 0.1765, 0.5191, 0.7606], ["O", 0.0719, 0.1185, 0.8806], ["O", 0.6144, 0.2094, 0.6965], ["O", 0.757, 0.9826, 0.7522], ["O", 0.8009, 0.478, 0.6937], ["O", 0.5729, 0.2871, 0.5775], ["O", 0.9617, 0.8993, 0.7021], ["O", 0.7198, 0.7069, 0.4991], ["O", 0.6876, 0.024, 0.9495], ["O", 0.0874, 0.98, 0.4879], ["O", 0.0201, 0.8506, 0.8737], ["O", 0.3905, 0.1164, 0.5419], ["Ti", 0.7528, 0.3399, 0.567], ["O", 0.0942, 0.6224, 0.8751], ["O", 0.6238, 0.0249, 0.5887], ["Ti", 0.5627, 0.2661, 0.6403], ["O", 0.6956, 0.7741, 0.9117], ["Ti", 0.4262, 0.3519, 0.9044], ["O", 0.2292, 0.0305, 0.6435], ["N", 0.7554, 0.2664, 0.6218], ["O", 0.0119, 0.5546, 0.8065], ["O", 0.2062, 0.8173, 0.9502], ["O", 0.3191, 0.4838, 0.7338], ["O", 0.5297, 0.6552, 0.8412], ["Ti", 0.8767, 0.7983, 0.9029], ["Ti", 0.9547, 0.4184, 0.6886], ["Ti", 0.6772, 0.1852, 0.928], ["O", 0.9293, 0.3217, 0.5584], ["O", 0.8692, 0.2486, 0.7066], ["O", 0.0035, 0.328, 0.6408], ["O", 0.1848, 0.3546, 0.8031], ["O", 0.8812, 0.3323, 0.7987], ["O", 0.7675, 0.5109, 0.9449], ["N", 0.5559, 0.6146, 0.6955], ["N", 0.8223, 0.7245, 0.7082], ["Ti", 0.2109, 0.114, 0.9156], ["O", 0.8687, 0.394, 0.4681], ["O", 0.9368, 0.047, 0.8146], ["Ti", 0.1447, 0.572, 0.5329], ["Ti", 0.1599, 0.6745, 0.9272], ["Ti", 0.0236, 0.7221, 0.827], ["O", 0.376, 0.3748, 0.4642], ["O", 0.7089, 0.499, 0.563], ["O", 0.4779, 0.3941, 0.6591]]}, "definitions": "The barrier for holes is the channel's valence edge less the insulator's, and that for electrons is the insulator's conduction edge less the channel's. By our own rule, the glass's valence edge passes over one filled level for every 20 anions, which in oxides usually puts it 0.2 to 0.7 eV under the highest, and with nitrogen can put it further. Its conduction edge passes over up to as many empty levels that are spread over fewer than ten atoms.", "run_times": ["r²SCAN and HSE06 on the channel's crystal in our DFT code (8 atoms): 40 s on 16 vCPUs (AMD EPYC).", "melt, quench and vibrations of the glass with PET-MAD, 6 runs (105 atoms): 2,670 to 7,384 s each on 4 vCPUs (AMD EPYC).", "r²SCAN relaxation of the glass in our DFT code, 6 runs (105 atoms): 166 to 829 s each on 16 vCPUs (AMD EPYC, Intel Xeon).", "levels of the glass in our DFT code, once with HSE06 and twice with dielectric-dependent PBE0, 6 runs (105 atoms): 437 to 533 s each on 16 vCPUs (AMD EPYC, Intel Xeon).", "melt and quench of the insulator on the channel with PET-MAD, 10 runs (225 atoms): 914 to 1,251 s each on 16 vCPUs (AMD EPYC, Intel Xeon).", "r²SCAN relaxation of the stack in our DFT code, 10 runs (225 atoms): 225 to 494 s each on 16 vCPUs (AMD EPYC, Intel Xeon)."]}